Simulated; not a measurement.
{"property": "adsorption energy", "adsorbate": "CO2", "adsorbate_name": "carbon dioxide", "adsorbate_formula": "CO2", "surface": "bare Pt(111)", "series": ["Adsorption of oxidants on bare Pt(111), changing the oxidant", "Adsorption of CO2 on the close-packed faces of bare metals, changing the metal"], "definition": "The energy of the slab with one adsorbate, less those of the relaxed clean slab and the free adsorbate, so that a negative one means binding. It has no zero-point, thermal or spin–orbit term.", "method": "Plane-wave PAW DFT, with a dipole correction and Gaussian smearing of 0.2 eV, extrapolated to none. r²SCAN+rVV10 relaxed the slabs at a cutoff of 570 eV with a Γ-centred 3×3 mesh. rev-vdW-DF2 and vdW-DF2 each relaxed the lowest structure and its references again, with no search of its own (so a looser form may be lower in it) and with the slab scaled to its own lattice, at 510 eV (570 for vdW-DF2). The free adsorbate is in a box, at Γ with 0.01 eV of smearing. The DFT code's cutoffs are the middle of a smooth edge, and its single points have its search for lower electronic states. The slab's runs have no spin.", "slab": "The slab was cut from the bulk crystal, with 4 atomic layers. The lowest 2 are held at the bulk's places. Its cell has 64 Pt, and one adsorbate on one side, which is 0.94 per nm².", "search": "The learned potential PET-MAD with D3 and another learned potential proposed poses from 208 starts and 24 further moves. DFT took a few steps in 10 trials, and went on to relax 3. The search was for the whole molecule, and didn't look for its reactions, whose products may lie much lower. Starts were put in contact, so a barrier may lie between the gas and a structure here.", "known_errors": "Against 16 measured energies of NH₃ and small organic molecules on Cu, Ag, Au and Pt, r²SCAN+rVV10 failed our check. It missed them by 0.22 eV on average (31% of their mean), always binding too strongly, and changes between like cases by 0.22 eV (42%). The other methods' errors in the energies were 11% in rev-vdW-DF2, 34% in vdW-DF2 and 55% in RPBE (4 cases). Against the RPA on its own structures, on Cu, Ru, Mo and TiN, r²SCAN+rVV10 bound molecules more strongly by 0.42 eV on average (44%, in 38 cases), and atoms and radicals by 0.45 eV (12%, in 17). rev-vdW-DF2 did so by 21% and 13%. In 70 random cases, two searches that were at least as thorough as this one differed by over 0.05 eV in five (by up to 1.2 eV, or about 50%), and in a sixth only one of them found a minimum with the molecule whole. So a lower structure is missed in a few per cent or more. In 25 cases, 1.3 to 2 times the area moved the energy by 0.02 eV on average (1%), and 0.19 at most. On ten metallic faces two more held layers moved CO's and O's energies by 0.06 eV on average (2%), and by 0.13 at most.", "notes": ["The energies here count from the unsheared slab, with the crystal's own stacking."], "adsorption_energy_eV": {"r²SCAN+rVV10": -0.27, "rev-vdW-DF2": -0.17, "vdW-DF2": -0.18}, "agreement": "The 3 functionals agree on the sign. They span 0.10 eV, or 37% of r²SCAN+rVV10's value.", "in_r²SCAN+rVV10": {"geometry": {"about": "A bond here is a distance within 0.4 Å of the sum of two covalent radii, or 0.3 Å with H.", "binding": "No atom of it is within bonding distance of the surface, and it has no ordinary hydrogen bond.", "pair_that_comes_nearest_to_a_bond_ang": {"adsorbate O to surface Pt": 3.16}, "height_of_its_lowest_C_over_the_outermost_Pt_ang": 3.14, "its_most_changed_bonds_free_and_adsorbed_ang": {"C–O": [[1.16, 1.162], [1.16, 1.162]]}, "largest_move_in_the_slab_but_for_H_ang": {"Pt": 0.01}, "shortest_distance_to_its_periodic_images_ang": 8.78}, "parts_of_the_energy_eV": {"straining_the_slab": 0.0, "straining_the_adsorbate": 0.0, "joining_the_two_in_those_shapes": -0.27}, "rVV10's_term_within_the_whole_eV": -0.17, "bader_charges_e": {"net_on_the_adsorbate's_atoms": -0.02}, "dipole_of_the_free_adsorbate_debye": 0.0, "work_function_clean_and_covered_eV": [5.82, 5.71], "d_band_centre_of_the_clean_site_from_the_fermi_level_eV": {"Pt": -2.36}, "vibrations": {"about": "Harmonic and unscaled. The slab is fixed. Modes against the surface are rough, and those under 100 cm⁻¹ aren't listed.", "free_per_cm": [2416, 1361, 668, 668], "adsorbed_per_cm": [2384, 1353, 652, 636], "change_of_zero_point_energy_on_adsorption_eV": 0.01}, "other_relaxed_structures": [{"binding": "Its C is bonded to 1 Pt of the surface; 1 of its O is bonded to 1 Pt of the surface.", "closest_bonds": ["adsorbate C (which had bonds to 2 O) to surface Pt, 2.06 Å", "adsorbate O (which had bonds to 1 C) to surface Pt, 2.09 Å"], "energy_from_the_same_zero_eV": 0.01}], "structure": {"about": "In Å, from the slab's nearest atom, with z along the outward normal.", "cell_ang": [[11.102, 0.0, 0.0], [-5.551, 9.615, 0.0], [0.0, 0.0, 24.0]], "adsorbate": ["O 1.23 2.23 3.15", "C 0.65 1.22 3.15", "O 0.07 0.21 3.15"], "nearest_atoms_of_the_slab": ["Pt 0.00 0.00 0.00", "Pt 1.39 2.41 0.00", "Pt -1.39 2.41 0.00", "Pt 2.78 0.00 0.01", "Pt -2.77 0.00 0.00", "Pt 0.00 4.81 0.00", "Pt 1.39 -2.40 0.00", "Pt 4.17 2.41 0.00", "Pt -1.39 -2.40 0.00", "Pt 2.78 4.81 0.00"]}}, "as_the_other_functionals_relaxed_it": {"rev-vdW-DF2": {"lattice_longer_by_percent": 0.7, "distance_from_its_O_to_Pt_ang": 3.35}, "vdW-DF2": {"lattice_longer_by_percent": 4.9, "distance_from_its_O_to_Pt_ang": 3.47}}, "orbital_levels_from_the_vacuum_eV": {"about": "An empty level within 1.2 eV of the vacuum is left out.", "r²SCAN+rVV10": {"free_adsorbate": {"highest_filled": -9.39}}}, "runs_below": "They are those on the slab with its adsorbate, and any that ran out of memory. The references' had like inputs, and are left out with their warnings. The first steps were stopped after six on purpose, which the DFT code can call a failure.", "run_times": ["relaxations with a learned potential, and not DFT (67 atoms): 17 s on one shared H100.", "search for poses with the learned potential PET-MAD-S 1.6.0 and D3 (67 atoms): 789 s on 16 vCPUs (AMD EPYC).", "r²SCAN+rVV10 first steps from several poses in the DFT code, 3 runs (67 atoms): 858 to 2,521 s each on 8 vCPUs (AMD EPYC, Intel Xeon).", "r²SCAN+rVV10 relaxation (67 atoms): 1,027 s on 8 vCPUs (Intel Xeon).", "r²SCAN+rVV10 forces at displaced structures, for vibrations, in the DFT code (67 atoms): 5,055 s on 8 vCPUs (Intel Xeon).", "r²SCAN+rVV10 single point, 2 runs (67 atoms): 496 to 500 s each on 8 vCPUs (AMD EPYC).", "rev-vdW-DF2 relaxation (67 atoms): 775 s on 8 vCPUs (AMD EPYC).", "rev-vdW-DF2 single point (67 atoms): 302 s on 8 vCPUs (Intel Xeon).", "vdW-DF2 relaxation (67 atoms): 2,457 s on 8 vCPUs (Intel Xeon).", "vdW-DF2 single point (67 atoms): 236 s on 8 vCPUs (Intel Xeon)."]}